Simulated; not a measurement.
{"formula": "Mg2Pt3Au3", "space_group": "Pmmm", "property": "Mössbauer parameters", "of": {"nucleus": "197Au"}, "method": {"name": "r²SCAN", "program": "dft", "known_error": "Those of linear gold(I) were 11 to 38% too small, and those of square-planar gold(III) up to 1.9 mm/s off, most of all where the measured one is near zero."}, "notes": ["Spin–orbit coupling is left out, which can move the gradients at and beside Pt and Au. In our tests it moved some heavy elements' by next to nothing, and Bi's in Bi₂Se₃ by over half."], "structure": {"cell": {"a": 3.988, "b": 4.009, "c": 8.046}, "sites": [["Mg", "2q", 0, 0, 0.2411], ["Pt", "1b", 0.5, 0, 0], ["Pt", "2t", 0.5, 0.5, 0.2481], ["Au", "1d", 0.5, 0, 0.5], ["Au", "1e", 0, 0.5, 0], ["Au", "1g", 0, 0.5, 0.5]], "relaxed_in": "r²SCAN", "starting_structure": "a calculated one from the Alexandria database"}, "values": {"sites": {"Au1": {"isomer_shift_mm_per_s": null, "quadrupole_splitting_mm_per_s": 1.75, "Vzz_1e21_V_per_m2": 15.3, "asymmetry": 0.7, "Vzz_axis": "along a"}, "Au2": {"isomer_shift_mm_per_s": null, "quadrupole_splitting_mm_per_s": -1.36, "Vzz_1e21_V_per_m2": -12.8, "asymmetry": 0.02, "Vzz_axis": "along a"}, "Au3": {"isomer_shift_mm_per_s": null, "quadrupole_splitting_mm_per_s": 1.77, "Vzz_1e21_V_per_m2": 15.7, "asymmetry": 0.62, "Vzz_axis": "along b"}}}, "ground_state": {"method": "r²SCAN", "program": "dft", "energy_above_hull_meV_per_atom": 5, "magnetic_order": "none"}, "notes_on_the_results": {"notes": ["The parameters are for atoms at rest. Velocities are for the γ ray of 77.3 keV. The splitting has the sign of eQVzz, for the ground level's tabulated quadrupole moment Q of +547 mb (Stone, IAEA, INDC(NDS)-0833, 2021). A site's number counts its element's sites in the structure's order.", "At Au1 the isomer shift comes out as +1.37 mm/s.", "At Au2 the isomer shift comes out as +1.47 mm/s.", "At Au3 the isomer shift comes out as +1.22 mm/s.", "By Löwdin's projections in the DFT code, Au1's d orbitals hold 9.74 electrons, and dxy + dx²−y² − (dxz + dyz)/2 − dz² is −0.04, with z along the axis of Vzz; Au2's d orbitals hold 9.72 electrons, and dxy + dx²−y² − (dxz + dyz)/2 − dz² is +0.05, with z along the axis of Vzz; Au3's d orbitals hold 9.75 electrons, and dxy + dx²−y² − (dxz + dyz)/2 − dz² is −0.02, with z along the axis of Vzz. These counts move charge from anions to cations, so they compare only between sites with like neighbours, and to about 0.03 electron. A positive imbalance makes Vzz more positive, but uneven p orbitals, which aren't counted, often outweigh it.", "The isomer shift is against a source in Pt, from the density at the nucleus by a straight line that is fitted to the measured shifts of 12 sites. It misses those by nearly a fifth of their range, so the shift isn't given as a value."]}, "run_times": {"this_property": ["r²SCAN single point with electric field gradients (8 atoms, 3,072 k-points): 2.4 min on 4 vCPUs (Intel Xeon).", "r²SCAN single point with electric field gradients on a coarser k-mesh as a check (8 atoms, 1,452 k-points): 2.2 min on 4 vCPUs (Intel Xeon).", "r²SCAN single point (8 atoms, 648 k-points): 34 s on 4 vCPUs (AMD EPYC).", "Together these used 20 vCPU-minutes."]}}